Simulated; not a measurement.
{"formula": "Ba2Ta11Nb4O32", "space_group": "R-3", "property": "random alloy", "of": {"alloy": "Ba2(Ta1-xNbx)15O32", "x": 0.267}, "method": {"name": "r²SCAN on a special quasirandom cell of 98 atoms, at 0 K and without the entropy of mixing; the gap is HSE06's without spin–orbit coupling, from that cell's highest filled level to its lowest empty one", "program": "The DFT code, and icet 4.0 for the arrangement", "known_error": "We have no test on such magnets, and in our tests on 44 magnetic insulators of 3d metals HSE06 missed the measured gap by 0.7 eV on average."}, "notes": ["The gap is that of one small arrangement, whose outermost levels may lie on a few atoms, so it can differ in a larger cell.", "Without a U, r²SCAN's gap in a compound with moments on an open d shell can be several times too narrow, or missing.", "HSE06 can hold up the moments of an open d shell, and open a false gap in a compound that is really a metal, or make a real gap far too wide.", "r²SCAN can choose the wrong magnetic order for an end member, or give one to a crystal that really has none.", "The distances are means over each shared site's 5 or 6 nearest atoms.", "Nb is spread evenly over 4 kinds of site, though real atoms may prefer one.", "The formation energy is relative to bcc Ba, bcc Ta, bcc Nb and O₂ molecules."], "values": {"band_gap_eV": 0.8, "mixing_energy_meV_per_atom": -3.6, "interaction_parameter_eV_per_shared_site": -0.06, "formation_energy_eV_per_atom": -2.985, "net_spin_moment_μB_per_atom": 0.02, "mean_sizes_of_spin_moments_in_atomic_spheres_μB": {"Nb": 0.1}, "density_g_per_cm3": 8.33, "volume_Å3_per_atom": 12.8, "volume_above_vegards_law_percent": 0.3, "mean_nearest_neighbour_distances_Å": {"Ta–O": 2.04, "Nb–O": 2.05}}, "structure": {"cell": {"a": 7.797, "c": 35.75}, "sites": [["Ba", "6c", 0, 0, 0.3605], [{"Ta": 0.733, "Nb": 0.267}, "3a", 0, 0, 0], [{"Ta": 0.733, "Nb": 0.267}, "6c", 0, 0, 0.1384], [{"Ta": 0.733, "Nb": 0.267}, "18f", 0.0223, 0.2156, 0.5325], [{"Ta": 0.733, "Nb": 0.267}, "18f", 0.0696, 0.4744, 0.4008], ["O", "6c", 0, 0, 0.2378], ["O", "18f", 0.0116, 0.2169, 0.0321], ["O", "18f", 0.0289, 0.2329, 0.432], ["O", "18f", 0.0593, 0.2352, 0.2928], ["O", "18f", 0.0615, 0.2363, 0.8955], ["O", "18f", 0.0724, 0.2383, 0.1667]], "relaxed_in": "r²SCAN", "starting_structure": "one between the relaxed Ba2Ta15O32 and Ba2Nb15O32, both begun in the structure of Ba2Ta15O32, which is a measured one from the Crystallography Open Database"}, "ground_state": {"method": "r²SCAN", "program": "dft", "energy_above_hull_meV_per_atom": 11}, "notes_on_the_results": {"notes": ["Among measured and predicted phases the hull is of Ba2Ta15O32 (R-3), TaNb3O6 (R-3), BaTa2O6 (Pbam) and Ta2O5 (C2/c), and lies 15 meV per atom below the end members in this structure, from which the mixing energy is taken.", "The cell's spins were started in the ferromagnetic order that was found for Ba2Nb15O32. No other start was tried, so a lower state may exist, and a real alloy's spins may be disordered. The mixing energy is taken from each end member's own lowest state, which for Ba2Ta15O32 has no moments.", "The structure is the supercell's average, in Ba2Ta15O32's symmetry, and the atoms lie up to 0.10 Å from its sites. A learned potential took the relaxation's first steps, and DFT finished it."]}, "run_times": {"this_property": ["The learned potential PET-MAD, first guess at the structure, which DFT may not use, 2 runs (49 atoms): 11 to 14 s each on 4 vCPUs (AMD EPYC).", "r²SCAN single point, 16 runs: from 10 s (49 atoms, 32 k-points, light settings) to 55 s (49 atoms, 196 k-points, spin-polarised) on 16 vCPUs (AMD EPYC), summing to 6.0 min.", "r²SCAN relaxation (49 atoms, 81 k-points, 8 steps): 34 s on 16 vCPUs (AMD EPYC).", "r²SCAN single point with band energies (49 atoms, 81 k-points, bands at 68 k-points): 45 s on 16 vCPUs (AMD EPYC).", "r²SCAN single point with density of states (49 atoms, 32 k-points, 256-point k-mesh for the density of states): 24 s on 16 vCPUs (AMD EPYC).", "r²SCAN+SOC single point with density of states (49 atoms, 32 k-points, 256-point k-mesh for the density of states): 93 s on 16 vCPUs (AMD EPYC).", "r²SCAN single point, 23 runs: from 8 s (49 atoms, 32 k-points, spin-polarised, light settings) to 6.2 min (98 atoms, 84 k-points, spin-polarised) on 16 vCPUs, summing to 13 min.", "r²SCAN relaxation, 3 runs: from 37 s (49 atoms, 81 k-points, 8 steps) to 9.2 min (98 atoms, 50 k-points, spin-polarised, 6 steps) on 16 vCPUs, summing to 12 min.", "r²SCAN single point with band energies, 4 runs (spin-polarised): from 59 s (49 atoms, 196 k-points, bands at 49 k-points) to 10 min (98 atoms, 84 k-points, bands at 76 k-points) on 16 vCPUs, summing to 21 min.", "The learned potential PET-OMat, relaxations of the shaken end members, with the choice of their supercell (98 atoms): 63 s on 4 vCPUs (AMD EPYC).", "icet and the learned potential PET-OMat, search for a special quasirandom structure, and its relaxation to start DFT from (98 atoms): 57 s on 4 vCPUs (AMD EPYC).", "r²SCAN relaxation, unconverged, 2 runs (98 atoms, 50 k-points, spin-polarised, 7 steps): 11 to 32 min each on 16 vCPUs.", "HSE06 single point with band energies, 2 runs (98 atoms, 9 k-points, bands at 3 k-points, spin-polarised): 5.5 to 9.2 min each on 32 vCPUs.", "PBEsol+U single point, 2 runs (98 atoms, 4 k-points, spin-polarised): 39 to 54 s each on 16 vCPUs (Intel Xeon).", "PBEsol+U search for the lowest filling of the orbitals (98 atoms, 4 k-points, spin-polarised, light settings): 26 min on 16 vCPUs (Intel Xeon).", "Together these used 42 vCPU-hours.", "Of these, the runs added for a random alloy's supercell (methods run: a learned potential, r²SCAN, HSE06, PBEsol+U) used 41 vCPU-hours.", "A calculation may also rest on runs that weren't added for it.", "Its runs, timed or not, include those on its pure end members."]}}